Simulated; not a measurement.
{"formula": "NaNiO2", "space_group": "C2/m", "property": "the elastic constants, and the bulk, shear and Young's moduli", "method": {"name": "small strains, starting from the crystal as relaxed in revTPSS", "program": "VASP 6.6.1", "run_in": "revTPSS", "as_run": ["VASP strained the relaxed crystal, in revTPSS."], "in_general": "The cell is strained slightly along each independent direction, its atoms are relaxed, and the elastic constants are read from the stresses, in the ground state's own method and magnetic order. The moduli are Hill's means for a dense polycrystal at 0 K. They say how a perfect crystal gives at first, and nothing of when it yields or breaks. Our DFT code, VASP or ABINIT gives the forces and stresses, and our own scripts fit the constants to them. Outside our DFT code they also relax the atoms, and they correct VASP's stress for its cutoff.", "caveats": ["The ground state's runs didn't search the filling of the open d or f shell, so a state of lower energy, perhaps with a gap, may have been missed."]}, "notes": ["VASP strained the relaxed crystal, in revTPSS."], "values": {"bulk_modulus_in_GPa": 123, "shear_modulus_in_GPa": 71, "Young's_modulus_in_GPa": 179}, "structure": {"cell": {"a": 5.353, "b": 2.843, "c": 5.572, "beta": 110.58}, "sites": [["Na", "2a", 0, 0, 0], ["Ni", "2d", 0, 0.5, 0.5], ["O", "4i", 0.2144, 0, 0.6951]], "relaxed_in": "revTPSS", "starting_structure": "a measured one from the Crystallography Open Database"}, "notes_on_the_results": {"notes": ["Elastic constants in GPa (atoms relaxed under strains of about 2%, x along a and y in the plane of a and b): C₁₁ = 199, C₁₂ = 87.7, C₁₃ = 62.9, C₂₂ = 298, C₂₃ = 72.5, C₃₃ = 197, C₄₄ = 66.4, C₅₅ = 64.5, C₆₆ = 79.2, C₁₅ = 2.4, C₂₅ = 17.4, C₃₅ = 9.5, C₄₆ = 22.4.", "A polycrystal, by Hill's mean: bulk modulus 123 GPa, shear modulus 70.9 GPa, Young's modulus 179 GPa, Poisson's ratio 0.26."]}, "run_times": {"this_calculation": ["The learned potential PET-OMat, finite-difference Hessian to precondition DFT's relaxation, 9 runs (4 atoms): 8 to 9 s each on 4 vCPUs (AMD EPYC), summing to 76 s.", "VASP, revTPSS relaxation in a fixed cell for the elastic constants, 9 runs (4 atoms, 26×26×26 k-mesh, spin-polarised): from 88 min to 6.2 h (both of those: 3 steps) on 32 vCPUs, summing to 31 h.", "Together these used 980 vCPU-hours."]}}